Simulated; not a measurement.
{"title": "On bare amorphous HfO₂, MoF₆ converts the oxide: one Hf atom leaves with F ligands, and the rest of the reagent stays", "sort": "conversion", "process": "A model of a step in thermal atomic layer etching. Materials and reagents are varied systematically, so this pair needn't be a known or workable etch.", "surface": "bare amorphous HfO₂. The reacting atom is one of the top Hf atoms, chosen for its low coordination. It starts with 5 O as neighbours.", "notation": "Each energy is that of its equation's right side less the left, so it's negative where energy is released. What isn't in square brackets is a gas.", "series": [{"series": "On oxides, MoF₆ converts the oxide: a metal atom leaves with F ligands, and the rest of the reagent stays", "what_changes": "the surface", "here": "bare amorphous HfO₂"}, {"series": "On bare amorphous HfO₂, a reagent converts the oxide: one Hf atom leaves with F ligands, and the rest of the reagent stays", "what_changes": "the reagent", "here": "MoF₆"}], "method": {"slab": "The slab was cut from a glass that the learned potential PET-MAD-S 1.6 quenched from the melt, and that r²SCAN+rVV10 relaxed to zero stress. Its lower part is held, and carries three split water molecules. That potential placed the water, and annealed the slab, and r²SCAN+rVV10 then chose among several forms. For this record DFT relaxed all but the 49 held atoms of the slab's 93 (Hf₂₈H₆O₅₉), in a periodic cell of 11.05 by 10.82 Å at 92° (1.19 nm²) that is 30 Å high.", "dft": "Plane-wave PAW DFT in our DFT code, with a cutoff of 570 eV (around which the plane waves fade out), the Γ point alone, Gaussian smearing of 0.02 eV and a dipole correction. Each gas is one molecule in a box, at the same cutoff. Structures were converged on r²SCAN+rVV10's own forces, to 0.03 eV/Å unless a doubt says otherwise, by our optimiser, in which a learned potential only chooses the next point. Each energy is then a single point with a search for lower electronic states, magnetic ones included. The values in HSE06-D3(BJ), rev-vdW-DF2, RPBE and ωB97M-V are such single points on r²SCAN+rVV10's structures, and not those methods' own minima or saddles. RPBE has no dispersion term, so can put a state that dispersion binds, as it does a large adsorbed molecule, far too high.", "search": "Each changed surface was searched with the potential PET-MAD-S 1.6, learned from r²SCAN without spin, with D3(BJ) added, in 576 relaxations from random starts, short hot dynamics, ligands placed anew and hops of anions. Only forms in which every ligand is whole and bonded to some metal atom or the new centre, and no other metal atom has moved by over 1.6 Å, were counted. Those counts include a deeper search, from new starts and with more moves of anions, for the surface with 1 Mo in place of its Hf atom, and 2 F adsorbed. Molecules' shapes and spins were searched with the learned potential OrbMol-v2. DFT relaxed the lowest one or few of each, and its own lowest is given. A lower form may exist."}, "known_errors": ["This sort of step hasn't been checked against measurements on surfaces.", "A search with twice the effort and another seed led DFT to a form of one of the changed surfaces over 0.1 eV lower in 11 of 46 repeated cases (by up to 1.33 eV). Those repeats were made without any deeper search. On halides, slabs with 1.5 to 2.1 times the atoms changed 12 cases' energies by 0.076 eV on average (2.1% of their mean size), and by at most 0.22. VASP, on the same structures and where it found the same total moments, changed 26 cases' energies by 0.035 eV on average (1.3% of their mean size), and by at most 0.18. A finer k-mesh changed 24 cases' energies by 0.007 eV on average (0.2% of their mean size), and by at most 0.08.", "With two or more ligands on the atom, one search alone can miss a far lower form. ", "Molecules and crystals passed our check of the changes between like cases, against measured or tabulated enthalpies, which include the vibrations that these energies lack. r²SCAN+rVV10's mean errors, with their shares of the enthalpies' mean size, were 0.17 eV (5%) for 19 sublimations of halides, 0.10 eV (9%) for 13 gaseous dimers and adducts, 0.31 eV (33%) for 9 gas reactions that each exchange two to four F for Cl (half of it from InF₃ alone) and 0.33 eV (35%) for 4 reactions that form gaseous acetylacetonates. In the first two groups its values mostly lie above the enthalpies. On r²SCAN+rVV10's structures the four shares were 4, 8, 50 and 52% in HSE06-D3(BJ); 11, 10, 39 and 46% in rev-vdW-DF2; 43, 42, 41 and 53% in RPBE; 4, 5, 35 and 24% in ωB97M-V.", "Energies are electronic ones, extrapolated to no smearing, with no zero-point, thermal or entropy terms and no spin–orbit coupling. They hold for this slab and coverage, and the slab's size wasn't varied for this case.", "These are differences between minima. No barrier was calculated, nor any decomposition of the ligands, and each gas is the one written molecule, though some would condense or form larger ones.", "A conversion counts from the free reagent and the bare surface, so it includes the binding of all that stays. The merely adsorbed reagent may lie far lower, so a negative value doesn't show that the oxide is etched."], "doubts": ["This is one patch of 1.2 nm² of one glass, whose sites differ from each other and from other patches'."], "values": [{"quantity": "energy of the conversion", "definition": "[the starting surface] + MoF₆ → [the surface with 1 Mo in place of its Hf atom, and 2 F adsorbed] + HfF₄", "eV": {"r²SCAN+rVV10": -3.5, "HSE06-D3(BJ)": -4.07, "rev-vdW-DF2": -3.38, "RPBE": -3.56, "ωB97M-V": -3.76}, "agreement": "The 4 methods with dispersion agree on the sign, and span 0.69 eV, or 20% of r²SCAN+rVV10's value. RPBE, without dispersion, has the same sign as r²SCAN+rVV10."}], "notes": ["In the converted surface, 2 of the surface's own O have changed site. That state's energy includes this, on which the methods can differ much."], "states": {"about": "All of these are r²SCAN+rVV10's, unless a key names another method. An atom's number is its place in the cell, and a bonded neighbour is any atom within about 1.3 times the sum of the covalent radii. A slab's gap and edges are those of the whole thin slab at its k-points, surface states and underside included, so they aren't the material's own. Where a molecule has no bound empty level, its LUMO is a state of its box. The dipole is the whole cell's, and is positive where its positive end is on top. Numbers differ from state to state. Positions are those of the reacting atom, its ligands and their bonded neighbours, or of the atoms around a vacancy, with the vacuum along +z.", "each": [{"state": "the starting surface", "formula": "Hf₂₈H₆O₅₉", "bonded_neighbours_Å": {"Hf84": "O68 2.01, O83 2.01, O54 2.02, O81 2.06, O78 2.22"}, "bonds_that_tie_it_to_the_surface_Å": {"Hf84": [2.01, 2.01, 2.02, 2.06, 2.22]}, "bader_charges_e": {"Hf84": 2.67}, "gap_eV": {"r²SCAN+rVV10": 4.29, "HSE06-D3(BJ)": 5.35}, "band_edges_from_the_vacuum_eV": {"r²SCAN+rVV10": {"highest_filled": -7.09, "lowest_empty": -2.8}, "HSE06-D3(BJ)": {"highest_filled": -7.79, "lowest_empty": -2.43}}, "dipole_e_Å": -0.37, "positions_Å": "O54 0.50 6.81 13.90; O68 3.05 8.14 14.26; O78 0.85 4.96 15.83; O81 3.36 5.31 15.56; O83 0.99 8.44 15.93; Hf84 1.97 6.80 15.29"}, {"state": "MoF₆", "formula": "MoF₆", "bonded_neighbours_Å": {"Mo1": "F5 1.83, F4 1.83, F7 1.83, F3 1.83, F6 1.83, F2 1.83"}, "bader_charges_e": {"Mo1": 3.25, "F7": -0.54}}, {"state": "the surface with 1 Mo in place of its Hf atom, and 2 F adsorbed", "formula": "Hf₂₇MoH₆O₅₉F₂", "other_starts_relaxed_by_dft_lie_higher_by_eV": [0.29, 0.62, 0.62, 0.83, 0.95], "bonded_neighbours_Å": {"Mo93": "O82 1.68, O83 1.76, O81 1.79, O68 1.88"}, "bonds_that_tie_it_to_the_surface_Å": {"Mo93": [1.76, 1.79, 1.88]}, "ligands'_bonds_to_metal_atoms_Å": ["F: F94–Hf64 2.19, F94–Hf74 2.11", "F: F95–Hf64 2.14, F95–Hf69 2.20"], "bader_charges_e": {"Mo93": 2.7, "F94": -0.77, "F95": -0.77, "sum over the ligands": -1.54}, "gap_eV": {"r²SCAN+rVV10": 3.61, "HSE06-D3(BJ)": 4.67}, "band_edges_from_the_vacuum_eV": {"r²SCAN+rVV10": {"highest_filled": -7.49, "lowest_empty": -3.88}, "HSE06-D3(BJ)": {"highest_filled": -8.21, "lowest_empty": -3.54}}, "dipole_e_Å": -0.58, "positions_Å": "Hf64 2.25 10.23 14.72; O68 3.24 8.26 14.38; Hf69 -0.85 8.51 14.70; Hf74 4.82 11.83 16.32; O81 3.86 5.57 15.75; O82 3.38 7.92 17.26; O83 5.76 7.72 15.83; Mo93 4.04 7.35 15.82; F94 3.13 10.63 16.68; F95 0.97 8.94 15.86"}, {"state": "HfF₄", "formula": "HfF₄", "bonded_neighbours_Å": {"Hf1": "F5 1.89, F2 1.89, F4 1.89, F3 1.89"}, "bader_charges_e": {"Hf1": 2.78, "F2": -0.69, "F3": -0.69, "F4": -0.69, "F5": -0.69}, "homo_lumo_gap_eV": {"r²SCAN+rVV10": 9.38, "HSE06-D3(BJ)": 10.48}, "positions_Å": "Hf1 7.72 7.95 7.55; F2 6.52 6.53 7.22; F3 7.17 9.48 6.59; F4 7.73 8.34 9.40; F5 9.46 7.45 7.01"}]}, "run_times": ["r²SCAN+rVV10 relaxation in our DFT code, with the learned potential PET-MAD choosing the steps, 7 runs (93 to 95 atoms): 36 to 184 s each on 16 vCPUs (AMD EPYC, Intel Xeon).", "r²SCAN+rVV10 single point in our DFT code, with a search for lower electronic states, 7 runs (93 to 95 atoms): 109 to 282 s each on 16 vCPUs (AMD EPYC, Intel Xeon).", "search for low forms with the learned potential PET-MAD and D3(BJ), 4 runs (95 to 96 atoms): 1,107 to 3,654 s each on 16 vCPUs (AMD EPYC, Intel Xeon).", "search for low forms with the learned potential PET-MAD and D3(BJ) (93 atoms): 1,671 s on 32 vCPUs (AMD EPYC).", "rev-vdW-DF2 single point in our DFT code, with a search for lower electronic states, 2 runs (93 to 95 atoms): 45 to 71 s each on 16 vCPUs (AMD EPYC, Intel Xeon).", "RPBE single point in our DFT code, with a search for lower electronic states, 2 runs (93 to 95 atoms): 38 to 54 s each on 16 vCPUs (AMD EPYC).", "HSE06-D3(BJ) single point in our DFT code, with a search for lower electronic states (93 atoms): 17 s on one H200.", "ωB97M-V single point in our DFT code, with a search for lower electronic states (93 atoms): 49 s on one H200.", "search for a molecule's low forms with the learned potential OrbMol-v2, 2 runs (5 to 7 atoms): 16 to 17 s each on 8 vCPUs (Intel Xeon).", "r²SCAN+rVV10 relaxation of a molecule in our DFT code, with the learned potential OrbMol-v2 choosing the steps, 2 runs (5 to 7 atoms): 21 s each on 16 vCPUs (AMD EPYC).", "r²SCAN+rVV10 single point of a molecule in our DFT code, with a search for lower electronic states, 2 runs (5 to 7 atoms): 43 to 57 s each on 8 vCPUs (AMD EPYC).", "rev-vdW-DF2 single point of a molecule in our DFT code, with a search for lower electronic states, 2 runs (5 to 7 atoms): 20 to 22 s each on 8 vCPUs (AMD EPYC).", "RPBE single point of a molecule in our DFT code, with a search for lower electronic states, 2 runs (5 to 7 atoms): 11 to 12 s each on 8 vCPUs (AMD EPYC).", "HSE06-D3(BJ) single point of a molecule in our DFT code, with a search for lower electronic states, 2 runs (5 to 7 atoms): 9 to 11 s each on one H200.", "ωB97M-V single point of a molecule in our DFT code, with a search for lower electronic states (7 atoms): 19 s on one H200.", "HSE06-D3(BJ) single point in our DFT code, with a search for lower electronic states (95 atoms): 965 s on 16 vCPUs (Intel Xeon).", "ωB97M-V single point in our DFT code, with a search for lower electronic states (95 atoms): 2,159 s on 16 vCPUs (Intel Xeon).", "ωB97M-V single point of a molecule in our DFT code, with a search for lower electronic states (5 atoms): 17 s on one H100."]}